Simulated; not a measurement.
{"formula": "RbBrF6", "space_group": "R-3", "property": "relaxed structure and formation energy", "method": {"name": "r²SCAN", "program": "dft", "known_error": "On oxides and halides in our tests, it missed measured formation enthalpies by 0.07 eV per atom and volumes by 1% on average. Its competing phases and elements may have used any of our builds. Put on one zero, their energies agreed within 0.13 meV per atom in nine of ten, but about one magnetic run in fifty ended in another state."}, "notes": ["A learned potential took the relaxation's first steps, and DFT finished it. No distortion of lower symmetry was looked for, except any that an order of spins or orbitals brings, so the crystal may be unstable against one.", "The hull is built from a list of measured and predicted phases of these elements, in the same method. Most of those were relaxed by a learned potential and then loosely by DFT, which in a few left the potential's cell as it was.", "The formation energy is relative to bcc Rb, solid Br₂ and F₂ molecules.", "Our list of phases has no other structure of this formula, so none was compared.", "The gap of a halide in r²SCAN is typically 25 to 35% too narrow, by our tests."], "values": {"formation_energy_eV_per_atom": -1.576, "energy_above_hull_meV_per_atom": 0, "cohesive_energy_eV_per_atom": 2.5, "band_gap_eV": 4.29, "gap_is_direct": false, "least_direct_gap_eV": 4.32, "density_g_per_cm3": 3.63, "volume_Å3_per_atom": 15.96, "magnetic_order": "none", "dimensions_of_bonding": 3, "is_polar": false, "nearest_neighbours_Å": {"Br–F": 1.88, "Rb–F": 2.97}, "neighbours": {"Rb": "12 F (6 at 2.97 and 6 at 3.08 Å) [RbF₁₂ cuboctahedron]", "Br": "6 F at 1.88 Å [BrF₆ octahedron]", "F": "1 Br at 1.88 Å and 2 Rb at 2.97 and 3.08 Å"}, "lowest_mixture_of_other_formulas": [{"formula": "RbBr2F11", "space_group": "Ibam", "share_of_atoms": 0.583, "formation_energy_eV_per_atom": -1.312, "structure_is_from": "Alexandria"}, {"formula": "Rb2BrF7", "space_group": "C2/c", "share_of_atoms": 0.417, "formation_energy_eV_per_atom": -1.792, "structure_is_from": "Alexandria"}], "energy_above_that_mixture_meV_per_atom": -64}, "structure": {"cell": {"a": 7.639, "c": 7.58}, "sites": [["Rb", "3a", 0, 0, 0], ["Br", "3b", 0, 0, 0.5], ["F", "18f", 0.0597, 0.2216, 0.6466]], "relaxed_in": "r²SCAN", "before_relaxation": {"source": "a calculated one from the Alexandria database", "space_group": "R-3", "cell": {"a": 7.821, "c": 7.777}, "sites": [["Rb", "3a", 0, 0, 0], ["Br", "3b", 0, 0, 0.5], ["F", "18f", 0.067, 0.221, 0.6444]]}}, "notes_on_the_results": {"notes": ["The relaxed crystal is itself among the listed phases, one built by analogy with a form of CsBrF₆.", "No moments survive from a start with parallel spins.", "The band gap is indirect, from a point near k = (0.01, 0, 0.87) to the zone-boundary point k = (0.5, 0, 0.5). The least direct gap lies at the zone-boundary point k = (0.5, 0, 0.5). Here k is in the reciprocal axes of the conventional cell."]}, "run_times": {"relaxation_and_ground_state": ["The learned potential PET-MAD, first guess at the structure, which DFT may not use (8 atoms): 13 s on 4 vCPUs (AMD EPYC).", "r²SCAN single point, 2 runs (8 atoms): 8 s (81 k-points, spin-polarised) and 9 s (320 k-points) on 4 vCPUs (Intel Xeon).", "r²SCAN relaxation (8 atoms, 81 k-points, 5 steps): 9 s on 4 vCPUs (Intel Xeon).", "r²SCAN single point with band energies, 3 runs (8 atoms, 81 k-points): from 6 s (bands at 23 k-points) to 9 s (bands at 80 k-points) on 4 vCPUs (Intel Xeon), summing to 22 s.", "Together these used 4.1 vCPU-minutes."]}}